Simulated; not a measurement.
{"title": "PH₃(g) → PH₂* + H*, at the two atoms of one dimer (bare Si and bare Ge) on otherwise H-covered Si(001)-2×1", "sort": "dissociative adsorption", "process": "epitaxy on Si from the vapour, or its doping, pretreatment or contamination", "equation": "PH₃(g) → PH₂* + H*", "surface": "H-covered Si(001)-2×1: rows of dimers, eight to a cell. Each dangling bond bears H, except at the reacting site. The site is the two atoms of one dimer (Si and Ge), which are bare. What it costs to uncover a site isn't counted. In the equation, * marks a group on the surface.", "molecules": ["phosphine"], "series": [{"series": "dissociative adsorption, as the site's atoms change (reaction: PH₃(g) → PH₂* + H*; crystal: Si; face: (001)-2×1; cover of the other sites: H; site: the two atoms of one dimer)", "what_changes": "the site's atoms", "here": "at the two atoms of one dimer (bare Si and bare Ge)"}, {"series": "dissociative adsorption, as the reaction changes (crystal: Si; face: (001)-2×1; cover of the other sites: H; at the two atoms of one dimer (bare Si and bare Ge))", "what_changes": "the reaction", "here": "PH₃(g) → PH₂* + H*"}, {"series": "dissociative adsorption, as the cover of the other sites changes (reaction: PH₃(g) → PH₂* + H*; crystal: Si; face: (001)-2×1; at the two atoms of one dimer (bare Si and bare Ge))", "what_changes": "the cover of the other sites", "here": "H"}, {"series": "dissociative adsorption, as the face changes (reaction: PH₃(g) → PH₂* + H*; crystal: Si; cover of the other sites: H; site's atoms: Si and Ge)", "what_changes": "the face", "here": "(001)-2×1, at the two atoms of one dimer (bare Si and bare Ge)"}], "method": {"slab": "The slab has 7 atomic layers, and was built at the bulk's r²SCAN+rVV10 lattice constants. Its lowest two layers are held, as is the underside's ending of H. The top's reconstruction and cover were chosen, and weren't tested against others. For this record DFT relaxed all but the 64 held atoms of the slab's 158 (GeSi₁₁₁H₄₆), in a periodic cell of 15.37 by 15.37 Å at 90° (2.36 nm²) that is 25 Å high.", "dft": "Plane-wave PAW DFT in our DFT code, with a cutoff of 510 eV (around which the plane waves fade out), the single k-point (0.25, 0.25), Gaussian smearing of 0.02 eV and a dipole correction. Each gas is one molecule in a box, at the same cutoff. Structures were converged on r²SCAN+rVV10's own forces, to 0.03 eV/Å unless a doubt says otherwise, by our optimiser, in which a learned potential only chooses the next point. Each energy is then a single point with a search for lower electronic states, magnetic ones included. The values in HSE06-D3(BJ), rev-vdW-DF2, RPBE and ωB97M-V are such single points on r²SCAN+rVV10's structures, and not those methods' own minima or saddles. RPBE has no dispersion term, so can put a state that dispersion binds, as it does a large adsorbed molecule, far too high.", "search": "Paths were searched with the potential PET-MAD (PET-MAD-S 1.6, learned from r²SCAN without spin), with D3(BJ) added. From 2 choices of reacting atoms it relaxed 97 poses with the bonds half made, tried to climb from 16 of them to saddles, and drove the bonds from 10 other starts, and found 22 paths, repeats included. The choices were of these sorts: PH₂ goes to the Si atom and H to the Ge atom; PH₂ goes to the Ge atom and H to the Si atom. 3 of the lowest paths were then tried in DFT. The record gives one that runs downhill from the gas if there is one, and otherwise the lowest, preferring those without side reactions. Each saddle has a negative curvature in DFT, and was followed down on both sides. A lower path, or another reaction altogether, may exist. Any barrier between the gas and the path's start wasn't searched for in DFT.", "clusters": "A value “on a cluster” is the slab's in ωB97M-V, plus the named method's less ωB97M-V's on H15GePSi8, which is cut from each structure around the reacting atoms, with H on its 12 cut bonds. A gas is its own cluster. Those runs are our DFT code's, all-electron and scalar-relativistic, with the functionals in x2c-TZVPPall with added diffuse functions, and with no counterpoise correction. CCSD(T) is on restricted Hartree–Fock orbitals, with a frozen core and frozen natural orbitals, in x2c-TZVPPall, and MP2 adds the step to x2c-QZVPPall with diffuse functions, without extrapolating. Whatever the cluster leaves out, such as most of a molecule's binding by dispersion, stays the hybrid's. As a test of the cut, the change from r²SCAN+rVV10 to ωB97M-V in the barrier differs by 0.00 eV between cluster and slab, or 0% of that value.", "zero_point_terms": "They are harmonic, from the vibrations of 10 atoms at and around the reacting bonds, with all the others held. Each is for r²SCAN+rVV10's own states, and needn't suit a method whose value is between others.", "warnings": "The optimiser's points go through the program's interface for dynamics, which can warn of a trajectory's energy whenever the search jumps to an unrelated structure. A real change of electronic state at a given structure shows against its single point, and is then listed as a doubt."}, "known_errors": ["This sort of step missed our check against measurements. Against 3 measured activation energies of hydrides' and HCl's sticking on Si(001) and Ge(001), with zero-point terms added and the lowest of our mechanisms for each, r²SCAN+rVV10 was off by 0.33 eV on average (98% of their mean size), and too low in each. On the same structures the error was 0.26 eV (77%) in HSE06-D3(BJ), 0.21 eV (62%) in rev-vdW-DF2, 0.19 eV (57%) in RPBE. An apparent activation energy of sticking is only a rough measure of the saddle's energy from the gas.", "In 94 random steps of this kind, a second search with two to four times the tries found a path more than 0.1 eV lower, or one with no barrier, in 6, where barriers averaged 1.0 eV. Six slower ones hadn't ended, and neither search can find a mechanism that wasn't among its routes.", "On our structures, mostly of non-metals, VASP's single points repeated 133 of r²SCAN+rVV10's barriers to 0.008 eV on average (1% of their mean size), and 159 reaction energies to 0.012 eV (1%). A finer k-mesh moved such values by under 0.01 eV on average (under 1%), and by 0.17 eV at most.", "Energies are electronic ones, extrapolated to no smearing, with no zero-point, thermal or entropy terms and no spin–orbit coupling. They hold for this slab and coverage, and the slab's size wasn't varied for this case."], "reacting_bonds": {"site_and_mechanism": "PH₂ goes to the Si atom and H to the Ge atom", "bonds_to_form": ["P159–Si11", "H160–Ge12"], "bonds_to_break": ["P159–H160"]}, "outcome": "One saddle was found on the path.", "values": [{"quantity": "barrier", "definition": "The energy of the saddle less that of the path's start.", "eV": {"r²SCAN+rVV10": 0.7, "CCSD(T) on a cluster": 0.86, "HSE06-D3(BJ)": 0.8, "rev-vdW-DF2": 0.73, "RPBE": 0.72, "ωB97M-V": 0.99}, "agreement": "The slab's 4 methods with dispersion span 0.29 eV, or 41% of r²SCAN+rVV10's value.", "zero_point_term_to_add_eV": {"r²SCAN+rVV10": -0.1}}, {"quantity": "saddle's energy from the gas", "definition": "The energy of the saddle less that of the reactants apart. It's negative where the saddle lies below the gas's level.", "eV": {"r²SCAN+rVV10": -0.48, "CCSD(T) on a cluster": -0.26, "HSE06-D3(BJ)": -0.51, "rev-vdW-DF2": -0.33, "RPBE": 0.08, "ωB97M-V": -0.17}, "agreement": "The slab's 4 methods with dispersion agree on the sign, and span 0.34 eV, or 71% of r²SCAN+rVV10's value. RPBE, without dispersion, has the opposite sign to r²SCAN+rVV10.", "zero_point_term_to_add_eV": {"r²SCAN+rVV10": 0.0}}, {"quantity": "reverse barrier", "definition": "The energy of the saddle less that of the path's end.", "eV": {"r²SCAN+rVV10": 1.64, "CCSD(T) on a cluster": 1.91, "HSE06-D3(BJ)": 1.68, "rev-vdW-DF2": 1.5, "RPBE": 1.53, "ωB97M-V": 2.04}, "agreement": "The slab's 4 methods with dispersion span 0.54 eV, or 33% of r²SCAN+rVV10's value.", "zero_point_term_to_add_eV": {"r²SCAN+rVV10": -0.05}}, {"quantity": "adsorption energy", "definition": "The energy of the path's start less that of the reactants apart. It's negative where the gas binds. In that state Si11–P159 formed already, though none of the step's bonds has parted. Only places near the reacting sites were searched.", "eV": {"r²SCAN+rVV10": -1.18, "CCSD(T) on a cluster": -1.13, "HSE06-D3(BJ)": -1.3, "rev-vdW-DF2": -1.06, "RPBE": -0.63, "ωB97M-V": -1.16}, "agreement": "The slab's 4 methods with dispersion agree on the sign, and span 0.24 eV, or 20% of r²SCAN+rVV10's value. RPBE, without dispersion, has the same sign as r²SCAN+rVV10.", "zero_point_term_to_add_eV": {"r²SCAN+rVV10": 0.1}}, {"quantity": "reaction energy", "definition": "The energy of the path's end less that of the reactants apart. It's negative where the step releases energy. The product is the minimum in which this path ends, and may not be the lowest.", "eV": {"r²SCAN+rVV10": -2.12, "CCSD(T) on a cluster": -2.17, "HSE06-D3(BJ)": -2.19, "rev-vdW-DF2": -1.83, "RPBE": -1.45, "ωB97M-V": -2.2}, "agreement": "The slab's 4 methods with dispersion agree on the sign, and span 0.37 eV, or 17% of r²SCAN+rVV10's value. RPBE, without dispersion, has the same sign as r²SCAN+rVV10.", "zero_point_term_to_add_eV": {"r²SCAN+rVV10": 0.05}}], "rate_constants": {"about": "log₁₀ of rates in s⁻¹ over one saddle at one site, by harmonic transition-state theory. Each takes its method's energies, and r²SCAN+rVV10's quantum vibrations of the atoms that the zero-point terms cover, with those under 50 cm⁻¹ raised to that. The spread is that of the methods with dispersion. It isn't the whole error, since tunnelling, other paths, anharmonic motion and the other atoms' entropy are left out. None is given where a barrier is too low for the theory, or from a molecule that the method binds by under 3kT. They haven't been checked against measurements, and aren't rates of growth or etching.", "tables": [{"of": "From the gas over the saddle. It's for a free site and an ideal gas at 1 Torr, and holds while adsorbed molecules mostly desorb again. None is given where they would mostly fill the site.", "rates": [{"celsius": 400, "log10_per_second": {"r²SCAN+rVV10": null, "CCSD(T) on a cluster": 3.8, "HSE06-D3(BJ)": null, "rev-vdW-DF2": 4.3, "RPBE": 1.2, "ωB97M-V": 3.1}}, {"celsius": 600, "log10_per_second": {"r²SCAN+rVV10": 4.8, "CCSD(T) on a cluster": 3.5, "HSE06-D3(BJ)": null, "rev-vdW-DF2": 3.9, "RPBE": 1.5, "ωB97M-V": 3.0}}, {"celsius": 800, "log10_per_second": {"r²SCAN+rVV10": 4.4, "CCSD(T) on a cluster": 3.3, "HSE06-D3(BJ)": 4.5, "rev-vdW-DF2": 3.7, "RPBE": 1.7, "ωB97M-V": 2.9}, "spread_in_decades": 1.6}, {"celsius": 1000, "log10_per_second": {"r²SCAN+rVV10": 4.1, "CCSD(T) on a cluster": 3.3, "HSE06-D3(BJ)": 4.2, "rev-vdW-DF2": 3.5, "RPBE": 1.9, "ωB97M-V": 2.9}, "spread_in_decades": 1.3}]}, {"of": "From the path's start over the saddle. The molecule can desorb instead, so this doesn't rank gases by how readily they react.", "rates": [{"celsius": 400, "log10_per_second": {"r²SCAN+rVV10": 7.8, "CCSD(T) on a cluster": 6.5, "HSE06-D3(BJ)": 7.1, "rev-vdW-DF2": 7.6, "RPBE": 7.6, "ωB97M-V": 5.6}, "spread_in_decades": 2.2}, {"celsius": 600, "log10_per_second": {"r²SCAN+rVV10": 8.8, "CCSD(T) on a cluster": 7.9, "HSE06-D3(BJ)": 8.3, "rev-vdW-DF2": 8.7, "RPBE": 8.7, "ωB97M-V": 7.2}, "spread_in_decades": 1.6}, {"celsius": 800, "log10_per_second": {"r²SCAN+rVV10": 9.5, "CCSD(T) on a cluster": 8.8, "HSE06-D3(BJ)": 9.1, "rev-vdW-DF2": 9.4, "RPBE": 9.4, "ωB97M-V": 8.2}, "spread_in_decades": 1.3}, {"celsius": 1000, "log10_per_second": {"r²SCAN+rVV10": 10.0, "CCSD(T) on a cluster": 9.4, "HSE06-D3(BJ)": 9.6, "rev-vdW-DF2": 9.9, "RPBE": 9.9, "ωB97M-V": 8.8}, "spread_in_decades": 1.2}]}, {"of": "Backwards from the path's end over the saddle.", "rates": [{"celsius": 400, "log10_per_second": {"r²SCAN+rVV10": 0.7, "CCSD(T) on a cluster": -1.3, "HSE06-D3(BJ)": 0.4, "rev-vdW-DF2": 1.7, "RPBE": 1.5, "ωB97M-V": -2.3}, "spread_in_decades": 4.0}, {"celsius": 600, "log10_per_second": {"r²SCAN+rVV10": 3.5, "CCSD(T) on a cluster": 1.9, "HSE06-D3(BJ)": 3.2, "rev-vdW-DF2": 4.3, "RPBE": 4.1, "ωB97M-V": 1.2}, "spread_in_decades": 3.1}, {"celsius": 800, "log10_per_second": {"r²SCAN+rVV10": 5.2, "CCSD(T) on a cluster": 3.9, "HSE06-D3(BJ)": 5.0, "rev-vdW-DF2": 5.8, "RPBE": 5.7, "ωB97M-V": 3.3}, "spread_in_decades": 2.5}, {"celsius": 1000, "log10_per_second": {"r²SCAN+rVV10": 6.4, "CCSD(T) on a cluster": 5.3, "HSE06-D3(BJ)": 6.2, "rev-vdW-DF2": 6.9, "RPBE": 6.8, "ωB97M-V": 4.8}, "spread_in_decades": 2.1}]}]}, "notes": ["HSE06-D3(BJ)'s values are less sure, since the program warned of the surface before the step (dispersion reference change)."], "states": {"about": "All of these are r²SCAN+rVV10's, unless a key names another method. An atom's number is its place in the cell, and a bonded neighbour is any atom within about 1.3 times the sum of the covalent radii, which at a saddle can be a mere contact. Energies count from the surface before the step, with any arriving gas far away. An imaginary wavenumber is from DFT's curvature along a direction that the optimiser's model gave, so its size is a lower limit. Stiff vibrations are the harmonic ones above 1300 cm⁻¹, of the atoms around the reacting bonds alone. Bader's charges are left out where their basins were doubtful, and on a slab with covalent bonds between like atoms, where their signs can mislead. Löwdin's are on another scale, and are too positive by the electrons that their orbitals miss, as their mean shows. A slab's gap and edges are those of the whole thin slab at its k-points, surface states and underside included, so they aren't the material's own. Those points omit Γ, so they can overstate even the slab's gap, and serve only to compare states. Where a molecule has no bound empty level, its LUMO is a state of its box. The dipole is the whole cell's, and is positive where its positive end is on top.", "in_order": [{"state": "the surface before the step", "is": "a minimum", "bonded_neighbours_Å": {"Si11": "Si23 2.33, Si27 2.33, Ge12 2.40", "Ge12": "Si11 2.40, Si24 2.46, Si28 2.46"}, "loewdin_charges_e": {"Si11": 0.26, "Ge12": -0.19, "mean of all atoms": 0.04}, "gap_eV": {"r²SCAN+rVV10": 1.22, "HSE06-D3(BJ)": 1.63}, "band_edges_from_the_vacuum_eV": {"r²SCAN+rVV10": {"highest_filled": -5.27, "lowest_empty": -4.05}, "HSE06-D3(BJ)": {"highest_filled": -5.46, "lowest_empty": -3.83}}, "dipole_e_Å": 0.15}, {"state": "the arriving gas", "is": "a molecule of PH₃", "lengths_Å": {"P159–H160": 1.42}, "stiff_vibrations_per_cm": [2395, 2403, 2405], "bonded_neighbours_Å": {"P159": "H160 1.42, H161 1.42, H162 1.42", "H160": "P159 1.42"}, "loewdin_charges_e": {"P159": 0.06, "H160": 0.04, "mean of all atoms": 0.05}, "homo_lumo_gap_eV": {"r²SCAN+rVV10": 6.77, "HSE06-D3(BJ)": 6.92}}, {"state": "the path's start", "is": "a minimum", "energy_eV": -1.18, "lengths_Å": {"P159–Si11": 2.29, "H160–Ge12": 4.08, "P159–H160": 1.41}, "stiff_vibrations_per_cm": [2416, 2454, 2464], "bonded_neighbours_Å": {"Si11": "P159 2.29, Si23 2.36, Si27 2.36, Ge12 2.49", "Ge12": "Si28 2.47, Si24 2.47, Si11 2.49", "P159": "H161 1.41, H160 1.41, H162 1.41, Si11 2.29", "H160": "P159 1.41"}, "loewdin_charges_e": {"Si11": 0.12, "Ge12": -0.26, "P159": 0.47, "H160": 0.07, "mean of all atoms": 0.04}, "gap_eV": {"r²SCAN+rVV10": 1.77, "HSE06-D3(BJ)": 2.17}, "dipole_e_Å": 0.66}, {"state": "the saddle", "is": "a saddle", "energy_eV": -0.48, "lengths_Å": {"P159–Si11": 2.28, "H160–Ge12": 2.07, "P159–H160": 1.58}, "angles_deg": {"H160–P159–Si11": 87, "P159–H160–Ge12": 116}, "imaginary_wavenumber_per_cm": 847, "stiff_vibrations_per_cm": [1467, 2270, 2456], "bonded_neighbours_Å": {"Si11": "P159 2.28, Si27 2.33, Si23 2.34, Ge12 2.47", "Ge12": "Si28 2.42, Si24 2.42, Si11 2.47", "P159": "H161 1.41, H162 1.43, H160 1.58, Si11 2.28", "H160": "P159 1.58"}, "loewdin_charges_e": {"Si11": 0.11, "Ge12": -0.22, "P159": 0.27, "H160": 0.07, "mean of all atoms": 0.04}, "gap_eV": {"r²SCAN+rVV10": 1.78, "HSE06-D3(BJ)": 2.16}, "dipole_e_Å": 0.52}, {"state": "the path's end", "is": "a minimum", "energy_eV": -2.12, "lengths_Å": {"P159–Si11": 2.27, "H160–Ge12": 1.54, "P159–H160": 3.79}, "stiff_vibrations_per_cm": [2058, 2362, 2374], "bonded_neighbours_Å": {"Si11": "P159 2.27, Si23 2.36, Si27 2.36, Ge12 2.45", "Ge12": "H160 1.54, Si24 2.39, Si28 2.39, Si11 2.45", "P159": "H161 1.42, H162 1.42, Si11 2.27", "H160": "Ge12 1.54"}, "loewdin_charges_e": {"Si11": 0.17, "Ge12": 0.02, "P159": -0.01, "H160": -0.01, "mean of all atoms": 0.04}, "gap_eV": {"r²SCAN+rVV10": 1.98, "HSE06-D3(BJ)": 2.43}, "dipole_e_Å": 0.17}]}, "structures": {"about": "Positions in Å of the reacting groups and the atoms that hold them, with the vacuum along +z. The slab is periodic in its plane, so two bonded atoms may be printed a cell apart. The minima and saddles are r²SCAN+rVV10's.", "the path's start": "Si11 8.61 7.69 14.78; Ge12 11.02 7.69 15.41; Si23 7.80 5.74 13.73; Si24 11.41 5.84 13.82; Si27 7.80 9.64 13.73; Si28 11.41 9.53 13.82; P159 7.50 7.70 16.78; H160 7.77 6.62 17.64; H161 7.78 8.80 17.62; H162 6.09 7.71 16.77", "the saddle": "Si11 8.47 7.68 14.81; Ge12 10.91 7.69 15.20; Si23 7.78 5.72 13.75; Si24 11.42 5.79 13.79; Si27 7.78 9.65 13.76; Si28 11.44 9.59 13.80; P159 8.45 7.57 17.09; H160 10.00 7.27 17.01; H161 8.56 8.91 17.53; H162 7.31 7.16 17.84", "the path's end": "Si11 8.36 7.69 15.00; Ge12 10.81 7.68 15.02; Si23 7.80 5.76 13.77; Si24 11.43 5.74 13.77; Si27 7.79 9.61 13.76; Si28 11.42 9.63 13.77; P159 7.62 7.54 17.14; H160 11.35 7.69 16.46; H161 7.96 8.88 17.47; H162 6.27 7.87 16.82"}, "run_times": ["relaxations with the learned potential PET-MAD and D3(BJ) (158 atoms): 25 s on 8 vCPUs (Intel Xeon).", "r²SCAN+rVV10 relaxation in our DFT code, with the learned potential PET-MAD choosing the steps, 5 runs (158 to 162 atoms): 40 to 97 s each on 16 vCPUs (AMD EPYC).", "r²SCAN+rVV10 single point in our DFT code, with a search for lower electronic states, 8 runs (158 to 162 atoms): 84 to 135 s each on 16 vCPUs (AMD EPYC).", "search for the step's paths with the learned potential PET-MAD and D3(BJ) (162 atoms): 4,286 s on 16 vCPUs (AMD EPYC).", "r²SCAN+rVV10 relaxation of a molecule in our DFT code, with the learned potential PET-MAD choosing the steps, 2 runs (4 atoms): 12 to 22 s each on 8 vCPUs (AMD EPYC).", "r²SCAN+rVV10 single point of a molecule in our DFT code, with a search for lower electronic states (4 atoms): 16 s on 8 vCPUs (AMD EPYC).", "r²SCAN+rVV10 search for saddles and their ends in our DFT code, with the learned potential PET-MAD choosing the steps (162 atoms): 600 s on 16 vCPUs (AMD EPYC).", "rev-vdW-DF2 single point of a molecule in our DFT code, with a search for lower electronic states (4 atoms): 9 s on 8 vCPUs (AMD EPYC).", "RPBE single point of a molecule in our DFT code, with a search for lower electronic states (4 atoms): 6 s on 8 vCPUs (AMD EPYC).", "HSE06-D3(BJ) single point of a molecule in our DFT code, with a search for lower electronic states (4 atoms): 10 s on 8 vCPUs (AMD EPYC).", "ωB97M-V single point of a molecule in our DFT code, with a search for lower electronic states (4 atoms): 29 s on 8 vCPUs (AMD EPYC).", "rev-vdW-DF2 single point in our DFT code, with a search for lower electronic states (158 atoms): 65 s on 16 vCPUs (AMD EPYC).", "RPBE single point in our DFT code, with a search for lower electronic states (158 atoms): 49 s on 16 vCPUs (AMD EPYC).", "HSE06-D3(BJ) single point in our DFT code, with a search for lower electronic states (158 atoms): 29 s on one H200.", "ωB97M-V single point in our DFT code, with a search for lower electronic states (158 atoms): 64 s on one H200.", "rev-vdW-DF2 single points on 3 structures in our DFT code, with a search for lower electronic states (162 atoms): 307 s on 16 vCPUs (AMD EPYC).", "RPBE single points on 3 structures in our DFT code, with a search for lower electronic states (162 atoms): 179 s on 16 vCPUs (AMD EPYC).", "HSE06-D3(BJ) single points on 3 structures in our DFT code, with a search for lower electronic states (162 atoms): 72 s on one H200.", "ωB97M-V single points on 3 structures in our DFT code, with a search for lower electronic states (162 atoms): 203 s on one H200.", "r²SCAN+rVV10 force constants by finite differences in our DFT code, 4 runs (158 to 162 atoms): 332 to 646 s each on 16 vCPUs (AMD EPYC).", "r²SCAN+rVV10 force constants by finite differences in our DFT code (4 atoms): 36 s on 8 vCPUs (AMD EPYC).", "single points of a molecule or a capped cluster in HSE06-D3(BJ), ωB97M-V, r²SCAN+rVV10, in a triple-zeta basis, in our DFT code, 5 runs (4 to 25 atoms): 3 to 35 s each on 8 vCPUs (AMD EPYC).", "CCSD(T) of a molecule or a capped cluster in a triple-zeta basis, with MP2 in a quadruple-zeta one, in our DFT code, 4 runs (21 to 25 atoms): 57 to 198 s each on 32 vCPUs (AMD EPYC).", "CCSD(T) of a molecule or a capped cluster in a triple-zeta basis, with MP2 in a quadruple-zeta one, in our DFT code (4 atoms): 3 s on 8 vCPUs (AMD EPYC)."]}